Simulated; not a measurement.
{"material": "amorphous SiO₂/largely crystalline HfO₂ with an oxide layer of 75% Ac and 25% Y", "family": "dipole layers between amorphous silica and largely crystalline hafnia", "design": {"dopant": "Y", "codopant": "Ac", "share": 75}, "added_cations_1e14_per_cm2": {"Ac": 5.44, "Y": 1.81}, "method": "Learned potentials made this structure. NEP89 quenched the two films, and PET-MAD relaxed them, and then, with every mass set to 25 u, melted the middle of the stack at 5000 K, held it at 3200 K for 4.5 ps, cooled it to 1400 K in 9 ps and then to 100 K, and relaxed it. r²SCAN at 500 eV (PAW, Γ point, dipole correction) then relaxed it for up to 12 steps, towards 0.12 eV/Å. Atoms tagged 0 stayed where the potentials put them, and those tagged 2 moved as one body. The undoped stacks' and crystalline oxides' values were calculated beforehand in the DFT code, with the same PAW files. A threshold shift is the vacuum step of a blank, which is the same stack with a layer of HfO₂, less this stack's.", "check_against_measurements": "This method missed its check: for six elements, differences between mean shifts were 0.32 V off, where 0.25 was allowed and predicting no change gives 0.44. That supports a large change's direction, and not its size. The other quantities are unchecked. No measured shift was compared for Ac. Measured with Y alone, in other stacks: −0.14 V for 0.1 nm of its oxide, and −0.22 V for 0.7 nm (Zheng et al., IEEE Transactions on Electron Devices, 2022).", "limits": "There is no silicon channel, gate metal or fixed charge, and the layer was put at the interface by hand. The potentials have no explicit long-range electrostatics. PET-MAD's energies favour large dipoles more than r²SCAN's do, so it probably exaggerates differences between layers. The slab's free faces can set its gap. The melt's height is fixed by an assumed volume for each oxide, which the added thickness mostly repeats.", "note": "This is one small glass. Its step scatters from glass to glass by 0.6 to 1.2 V, depending on the layer, so only the mean of many is a prediction. A state's shares are as the DFT code divides it among the atoms, and another division would give other shares.", "zero_of_the_shifts": "The blank only adds HfO₂ to HfO₂, which should shift nothing, yet its vacuum step lies 0.26 ± 0.05 V from that of the stack with no layer, for an unknown cause. So the zero of these shifts is unsure by about that much, and those from the blank were mostly more negative than the measured ones.", "threshold_shift_of_all_cells_V": {"mean": -0.555, "standard_error": 0.07, "cells": 128, "mean_from_the_stack_with_no_layer": -0.291}, "r2SCAN": {"vacuum_step_hafnia_less_silica_eV": 0.032, "slab_gap_eV": 3.779, "highest_filled_state_shares": {"O": 0.94, "Si": 0.0, "Hf": 0.05, "Y": 0.0, "Ac": 0.0}, "lowest_empty_state_shares": {"O": 0.63, "Si": 0.35, "Hf": 0.0, "Y": 0.0, "Ac": 0.02}, "threshold_shift_V": -1.651, "largest_force_left_eV_per_angstrom": 0.111, "dopants": {"Ac": {"effective_coordination_number": 5.72, "oxygen_bond_angstrom": 2.541, "share_of_its_oxygens_on_Si": 0.69, "share_of_its_oxygens_on_Hf": 0.31}, "Y": {"effective_coordination_number": 6.18, "oxygen_bond_angstrom": 2.311, "share_of_its_oxygens_on_Si": 0.31, "share_of_its_oxygens_on_Hf": 0.77}}, "Si_O_Si_bridges": 39, "oxygens_on_one_Si": 18, "O_O_bonds": 0}, "structure_from_the_learned_potentials": {"cell_angstrom": [10.5, 10.5, 30.0], "elements": "O O O O O O Si Si O Si Si O Si Si O O O Si O O O O O Si O Si O O O O O O Si O O Si Si Si O Si O O O O Si O O O Si O O Si Si Si O Si O O O Si O Si O O O Si O O O Si O O O Hf O Hf O O Hf O O O O O Hf Hf O O O O O O Hf O Hf O O O O Hf O O O O O O Hf Hf Hf Hf O O Hf O O O Hf Hf O O O Hf O O O Hf Hf Hf O Hf O O O Hf Hf O O Hf O O O O O Hf O O O O O Y O O O Ac Ac O O Ac O Ac Ac Y O Ac", "tags": "01001011010111000000111110000110010111011001010100001110001000111111111121122112221212221211211211112221111212112222212221212222212112111211211111111111111111111111", "positions_angstrom": [[6.141, 8.973, 7.512], [9.047, 2.93, 13.329], [9.391, 1.949, 9.271], [10.166, 5.298, 6.465], [0.725, 7.707, 10.097], [6.963, 2.756, 8.624], [8.319, 3.217, 9.376], [8.656, 9.57, 17.498], [1.742, 6.793, 5.693], [4.435, 8.763, 10.736], [8.683, 5.002, 7.072], [10.195, 0.27, 13.885], [7.682, 3.303, 12.539], [6.499, 8.923, 12.828], [5.403, 3.307, 6.666], [3.148, 7.397, 7.87], [1.824, 9.548, 8.195], [3.17, 6.574, 6.466], [3.683, 3.306, 8.644], [4.172, 9.455, 9.261], [5.944, 9.233, 11.313], [6.436, 2.352, 12.7], [9.268, 6.429, 11.588], [3.595, 3.591, 10.299], [4.531, 7.142, 10.443], [0.199, 6.823, 6.216], [8.494, 9.266, 6.788], [4.538, 7.1, 5.737], [6.724, 8.22, 5.216], [3.349, 2.247, 11.08], [3.675, 6.07, 13.107], [7.877, 6.436, 6.85], [0.592, 8.653, 8.782], [2.361, 4.63, 10.908], [10.077, 9.801, 9.265], [9.048, 0.408, 9.724], [0.109, 7.364, 11.549], [5.271, 3.215, 16.158], [7.638, 0.006, 9.026], [7.698, 6.201, 11.942], [4.35, 4.508, 15.772], [3.407, 5.007, 6.717], [8.854, 4.558, 8.645], [1.279, 6.606, 12.357], [5.357, 8.448, 6.155], [7.39, 4.915, 12.887], [4.016, 9.436, 6.497], [5.364, 9.19, 13.908], [8.147, 7.855, 6.006], [7.968, 3.675, 6.386], [6.979, 1.038, 6.678], [7.304, 10.127, 7.499], [9.37, 10.05, 12.708], [5.394, 5.829, 10.093], [7.847, 9.786, 13.128], [4.506, 4.257, 7.633], [0.11, 7.644, 7.618], [5.345, 5.358, 8.546], [7.044, 7.36, 12.898], [3.329, 9.028, 7.945], [9.567, 7.525, 5.238], [6.842, 2.643, 7.014], [8.235, 3.458, 10.959], [5.162, 0.128, 18.953], [3.416, 9.197, 11.885], [1.167, 0.873, 14.384], [4.881, 4.463, 10.82], [7.232, 8.759, 17.506], [6.923, 6.113, 10.537], [2.409, 5.387, 12.442], [10.213, 8.72, 12.339], [9.256, 0.513, 11.358], [10.326, 3.518, 24.782], [1.461, 6.122, 20.582], [7.05, 7.633, 20.579], [10.324, 10.208, 23.257], [5.074, 9.09, 22.969], [3.422, 5.412, 21.014], [6.862, 3.825, 19.215], [5.074, 6.368, 22.77], [5.075, 3.838, 22.96], [6.822, 3.519, 24.779], [2.702, 2.937, 17.38], [8.574, 9.093, 22.964], [4.994, 1.11, 20.708], [6.824, 4.957, 23.25], [10.327, 6.324, 24.722], [10.322, 1.075, 24.733], [9.894, 8.496, 17.607], [1.573, 9.088, 22.965], [1.585, 3.908, 19.783], [10.321, 7.691, 20.828], [1.573, 7.616, 24.354], [2.347, 7.71, 19.854], [10.095, 4.065, 19.061], [8.575, 3.843, 22.968], [2.23, 10.35, 15.027], [8.522, 10.19, 19.084], [8.491, 2.794, 18.425], [3.47, 4.017, 18.826], [5.082, 1.117, 22.773], [8.574, 6.37, 22.767], [3.321, 8.764, 24.784], [3.266, 0.155, 21.182], [1.549, 0.767, 19.046], [10.13, 2.471, 20.455], [3.406, 7.467, 17.963], [1.574, 2.369, 24.358], [5.278, 6.371, 20.663], [5.074, 7.617, 24.356], [1.244, 6.512, 15.634], [6.789, 10.359, 21.094], [10.326, 4.955, 23.25], [3.325, 6.322, 24.726], [1.579, 6.365, 22.768], [10.322, 8.765, 24.781], [3.324, 10.202, 23.256], [10.218, 6.497, 16.891], [6.824, 6.325, 24.725], [6.825, 8.766, 24.782], [8.575, 1.123, 22.773], [1.635, 1.763, 20.689], [1.576, 3.836, 22.964], [6.791, 5.069, 21.114], [3.326, 3.516, 24.781], [3.325, 4.954, 23.251], [8.573, 7.62, 24.352], [5.076, 2.371, 24.355], [3.327, 1.074, 24.725], [6.514, 9.175, 19.344], [1.57, 1.116, 22.776], [2.262, 8.978, 17.562], [5.253, 5.163, 19.037], [6.824, 10.208, 23.258], [8.655, 1.115, 20.607], [0.201, 6.098, 18.868], [2.685, 5.625, 17.908], [8.575, 2.37, 24.359], [8.826, 0.248, 16.469], [0.869, 2.172, 15.283], [6.829, 1.076, 24.733], [10.359, 0.039, 21.123], [8.339, 5.247, 19.094], [8.762, 6.528, 20.695], [6.798, 2.334, 20.508], [10.176, 5.055, 21.151], [5.374, 2.986, 17.824], [1.761, 4.241, 13.404], [6.778, 3.72, 15.751], [2.027, 4.322, 15.815], [8.517, 6.318, 15.991], [1.855, 1.294, 12.978], [4.719, 1.866, 15.425], [4.387, 1.111, 13.009], [8.925, 2.516, 15.919], [3.655, 2.533, 20.258], [4.942, 7.852, 19.239], [6.304, 6.201, 15.378], [10.461, 4.306, 17.005], [0.571, 2.825, 11.864], [3.296, 0.631, 17.272], [0.768, 9.179, 19.436], [4.354, 7.498, 16.177], [2.912, 8.062, 14.294]]}, "structure_after_r2SCAN": {"cell_angstrom": [10.5, 10.5, 30.0], "elements": "O O O O O O Si Si O Si Si O Si Si O O O Si O O O O O Si O Si O O O O O O Si O O Si Si Si O Si O O O O Si O O O Si O O Si Si Si O Si O O O Si O Si O O O Si O O O Si O O O Hf O Hf O O Hf O O O O O Hf Hf O O O O O O Hf O Hf O O O O Hf O O O O O O Hf Hf Hf Hf O O Hf O O O Hf Hf O O O Hf O O O Hf Hf Hf O Hf O O O Hf Hf O O Hf O O O O O Hf O O O O O Y O O O Ac Ac O O Ac O Ac Ac Y O Ac", "tags": "01001011010111000000111110000110010111011001010100001110001000111111111121122112221212221211211211112221111212112222212221212222212112111211211111111111111111111111", "positions_angstrom": [[6.141, 8.973, 7.512], [8.984, 2.807, 13.249], [9.391, 1.949, 9.271], [10.166, 5.298, 6.465], [0.693, 7.662, 10.064], [6.963, 2.756, 8.624], [8.315, 3.211, 9.369], [8.474, 9.115, 17.213], [1.742, 6.793, 5.693], [4.392, 8.688, 10.719], [8.683, 5.002, 7.072], [10.083, 0.128, 13.863], [7.615, 3.197, 12.49], [6.437, 8.788, 12.821], [5.403, 3.307, 6.666], [3.148, 7.397, 7.87], [1.824, 9.548, 8.195], [3.17, 6.574, 6.466], [3.683, 3.306, 8.644], [4.172, 9.455, 9.261], [5.886, 9.158, 11.308], [6.371, 2.244, 12.594], [9.287, 6.272, 11.545], [3.588, 3.571, 10.291], [4.507, 7.084, 10.393], [0.199, 6.823, 6.216], [8.494, 9.266, 6.788], [4.538, 7.1, 5.737], [6.724, 8.22, 5.216], [3.277, 2.224, 11.028], [3.703, 5.961, 13.031], [7.877, 6.436, 6.85], [0.592, 8.653, 8.782], [2.38, 4.65, 10.809], [10.077, 9.801, 9.265], [9.044, 0.402, 9.728], [0.084, 7.275, 11.514], [5.172, 2.872, 16.034], [7.638, 0.006, 9.026], [7.708, 6.095, 11.917], [4.248, 4.16, 15.656], [3.407, 5.007, 6.717], [8.854, 4.558, 8.645], [1.286, 6.559, 12.309], [5.357, 8.448, 6.155], [7.326, 4.809, 12.838], [4.016, 9.436, 6.497], [5.283, 8.995, 13.878], [8.147, 7.855, 6.006], [7.968, 3.675, 6.386], [6.979, 1.038, 6.678], [7.304, 10.127, 7.499], [9.27, 9.948, 12.663], [5.396, 5.781, 10.104], [7.75, 9.715, 13.083], [4.506, 4.257, 7.633], [0.11, 7.644, 7.618], [5.345, 5.358, 8.546], [7.07, 7.266, 12.848], [3.329, 9.028, 7.945], [9.567, 7.525, 5.238], [6.842, 2.643, 7.014], [8.196, 3.442, 10.93], [5.016, -0.322, 18.666], [3.326, 9.102, 11.816], [1.11, 0.721, 14.158], [4.903, 4.401, 10.804], [7.074, 8.262, 17.228], [6.933, 6.072, 10.503], [2.418, 5.322, 12.368], [10.093, 8.618, 12.263], [9.19, 0.458, 11.346], [10.146, 3.061, 24.478], [1.299, 5.743, 20.286], [6.918, 7.166, 20.258], [10.144, 9.751, 22.953], [4.895, 8.633, 22.665], [3.267, 4.992, 20.703], [6.688, 3.377, 19.0], [4.894, 5.911, 22.466], [4.895, 3.382, 22.656], [6.642, 3.062, 24.475], [2.535, 2.62, 17.193], [8.394, 8.636, 22.66], [4.826, 0.654, 20.416], [6.644, 4.5, 22.946], [10.147, 5.867, 24.418], [10.142, 0.618, 24.43], [9.737, 8.077, 17.356], [1.394, 8.632, 22.661], [1.418, 3.5, 19.562], [10.17, 7.299, 20.612], [1.394, 7.159, 24.05], [2.14, 7.368, 19.614], [9.945, 3.611, 18.879], [8.395, 3.386, 22.664], [2.196, 10.234, 14.804], [8.342, 9.755, 18.783], [8.38, 2.211, 18.408], [3.317, 3.654, 18.65], [4.902, 0.66, 22.469], [8.394, 5.914, 22.463], [3.141, 8.307, 24.48], [3.088, -0.301, 20.882], [1.303, 0.408, 18.764], [10.008, 2.069, 20.341], [3.212, 7.116, 17.776], [1.394, 1.912, 24.054], [5.145, 5.955, 20.383], [4.894, 7.16, 24.052], [1.128, 6.171, 15.479], [6.608, 9.896, 20.797], [10.147, 4.498, 22.946], [3.145, 5.865, 24.422], [1.399, 5.909, 22.464], [10.143, 8.309, 24.477], [3.144, 9.746, 22.952], [10.058, 6.079, 16.666], [6.644, 5.868, 24.421], [6.645, 8.31, 24.478], [8.396, 0.666, 22.469], [1.47, 1.348, 20.431], [1.396, 3.379, 22.66], [6.617, 4.607, 20.83], [3.146, 3.059, 24.477], [3.145, 4.497, 22.947], [8.394, 7.164, 24.048], [4.896, 1.914, 24.051], [3.147, 0.617, 24.421], [6.366, 8.731, 19.064], [1.39, 0.659, 22.472], [2.104, 8.612, 17.249], [5.119, 4.773, 18.76], [6.645, 9.752, 22.954], [8.491, 0.75, 20.255], [-0.088, 5.722, 18.699], [2.46, 5.281, 17.806], [8.395, 1.913, 24.055], [8.625, -0.212, 16.178], [0.837, 2.047, 15.013], [6.649, 0.619, 24.429], [10.154, -0.394, 20.82], [8.164, 4.754, 18.812], [8.655, 6.11, 20.372], [6.584, 1.895, 20.301], [10.006, 4.626, 20.879], [5.179, 2.531, 17.683], [1.755, 4.146, 13.266], [6.699, 3.382, 15.751], [1.928, 4.031, 15.648], [8.447, 5.948, 15.669], [1.686, 1.062, 12.694], [4.638, 1.553, 15.25], [4.302, 0.897, 12.871], [8.842, 2.109, 15.733], [3.48, 2.083, 19.984], [4.747, 7.472, 19.056], [6.159, 5.896, 15.187], [10.301, 3.916, 16.845], [0.51, 2.784, 11.751], [3.173, 0.346, 17.089], [0.557, 8.809, 19.162], [4.227, 7.13, 16.055], [2.77, 7.882, 14.298]]}, "run_times": ["melt and quench of 2 cells with the learned potential PET-MAD, 64 runs (164 atoms): 2,298 to 8,428 s each on 4 vCPUs (AMD EPYC, Intel Xeon).", "r²SCAN relaxation, 128 runs (164 atoms): 363 to 3,059 s each on 16 vCPUs (AMD EPYC, Intel Xeon).", "HSE06 single point, 4 runs (164 atoms): 1,008 to 1,417 s each on 16 vCPUs (AMD EPYC, Intel Xeon)."]}